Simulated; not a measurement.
{"formula": "Fe19Si12O48", "space_group": "P-1", "property": "magnetic ground state among collinear orders", "method": {"name": "r²SCAN+U (U = 2.5 eV on Fe)", "program": "dft", "known_error": "On oxides and halides with a U in our tests, it told rightly whether a magnet has a net moment or is an antiferromagnet in 158 of 184, missed measured ordered moments by 0.3 μB on average, and gave an order to 10 of 11 that really have none. Its competing phases and elements may have used any of our builds. Put on one zero, their energies agreed within 0.13 meV per atom in nine of ten, but about one magnetic run in fifty ended in another state."}, "notes": ["The moments are spins alone, and a site's is that within a sphere whose radius is about 0.4 of its atom's shortest bond.", "A label such as Fe1 counts that element's sites, in the structure's order.", "In our tests on oxides, the gap in r²SCAN with a U missed measured ones by 0.5 eV on average, and was about as often too wide as too narrow."], "caution": "Some of these results are doubtful; see the notes after them.", "values": {"magnetic_order": "ferrimagnetic", "kind_of_order_is_decided_in_this_method": true, "net_moment_μB_per_formula_unit": 2.0, "magnetisation_T": 0.027, "site_moments_μB": {"Fe1": -3.45, "Fe2": -4.0, "Fe3": 3.96, "Fe4": 3.99, "Fe5": -3.99, "Fe6": 3.41, "Fe7": 3.41, "Fe8": -3.47, "Fe9": -3.99, "Fe10": 3.39, "O2": 0.06, "O3": -0.11, "O4": 0.04, "O5": -0.04, "O7": 0.1, "O10": -0.03, "O11": 0.1, "O12": -0.06, "O13": -0.05, "O14": -0.1, "O17": -0.07, "O18": 0.06, "O19": -0.12, "O22": 0.08, "O24": -0.04}, "list_of_orders": [{"order": "the ground state's order (spins opposed in none of the Fe6–Fe7 pairs at 3.18 Å, none of the Fe2–Fe8 pairs at 3.18 Å, none of the Fe4–Fe6 pairs at 3.20 Å, none of the Fe1–Fe5 pairs at 3.21 Å, all of the Fe10–Fe8 pairs at 3.53 Å, all of the Fe3–Fe9 pairs at 3.73 Å, all of the Fe10–Fe5 pairs at 3.73 Å and all of the Fe4–Fe9 pairs at 3.80 Å)", "energy_meV_per_magnetic_atom": -56}, {"order": "spins opposed in all of the Fe6–Fe7 pairs at 3.18 Å, all of the Fe2–Fe8 pairs at 3.18 Å, none of the Fe4–Fe6 pairs at 3.20 Å, none of the Fe1–Fe5 pairs at 3.21 Å, none of the Fe10–Fe8 pairs at 3.53 Å, all of the Fe3–Fe9 pairs at 3.73 Å, all of the Fe10–Fe5 pairs at 3.73 Å and all of the Fe4–Fe9 pairs at 3.80 Å", "energy_meV_per_magnetic_atom": -52}, {"order": "spins opposed in none of the Fe6–Fe7 pairs at 3.18 Å, none of the Fe2–Fe8 pairs at 3.18 Å, all of the Fe4–Fe6 pairs at 3.20 Å, all of the Fe1–Fe5 pairs at 3.21 Å, all of the Fe10–Fe8 pairs at 3.53 Å, all of the Fe3–Fe9 pairs at 3.73 Å, all of the Fe10–Fe5 pairs at 3.73 Å and none of the Fe4–Fe9 pairs at 3.80 Å", "energy_meV_per_magnetic_atom": -50}, {"order": "parallel spins", "energy_meV_per_magnetic_atom": 0}]}, "structure": {"cell": {"a": 7.58, "b": 11.308, "c": 11.333, "alpha": 68.41, "beta": 74.8, "gamma": 81.65}, "sites": [["Fe", "1a", 0, 0, 0], ["Fe", "2i", 0.0705, 0.3257, 0.2724], ["Fe", "2i", 0.071, 0.3276, 0.7757], ["Fe", "2i", 0.2577, 0.0105, 0.2239], ["Fe", "2i", 0.2646, 0.0053, 0.7271], ["Fe", "2i", 0.3173, 0.8361, 0.5058], ["Fe", "2i", 0.3209, 0.3415, 0.4954], ["Fe", "2i", 0.3309, 0.3375, -0.0012], ["Fe", "2i", 0.3993, 0.6634, 0.2714], ["Fe", "2i", 0.413, 0.6642, 0.7815], ["Si", "2i", 0.0144, 0.7641, 0.4021], ["Si", "2i", 0.0517, 0.8038, 0.9024], ["Si", "2i", 0.2758, 0.5315, 0.1004], ["Si", "2i", 0.3243, 0.5681, 0.5979], ["Si", "2i", 0.3365, 0.096, 0.4078], ["Si", "2i", 0.3856, 0.1353, 0.9029], ["O", "2i", 0.0195, 0.0442, 0.169], ["O", "2i", 0.0303, 0.794, 0.0525], ["O", "2i", 0.0608, 0.2998, 0.1088], ["O", "2i", 0.0611, 0.528, 0.1825], ["O", "2i", 0.0811, 0.3171, 0.4482], ["O", "2i", 0.1298, 0.6742, 0.3192], ["O", "2i", 0.1353, 0.8746, 0.3919], ["O", "2i", 0.1611, 0.191, 0.6698], ["O", "2i", 0.185, 0.1454, 0.3188], ["O", "2i", 0.2039, 0.6668, 0.6691], ["O", "2i", 0.2172, 0.452, 0.606], ["O", "2i", 0.2619, 0.8153, 0.8166], ["O", "2i", 0.2583, 0.0014, 0.5557], ["O", "2i", 0.2681, 0.0331, 0.8927], ["O", "2i", 0.2994, 0.5338, 0.9542], ["O", "2i", 0.321, 0.2868, 0.8274], ["O", "2i", 0.3345, 0.3804, 0.1786], ["O", "2i", 0.3654, 0.1301, 0.0515], ["O", "2i", 0.3945, 0.6336, 0.1104], ["O", "2i", 0.4024, 0.8627, 0.1804], ["O", "2i", 0.4085, 0.6656, 0.4491], ["O", "2i", 0.4525, 0.2049, 0.4109], ["O", "2i", 0.4603, 0.9983, 0.3326], ["O", "2i", 0.4949, 0.4788, 0.3381]], "relaxed_in": "r²SCAN+U (U = 2.5 eV on Fe)", "starting_structure": "a calculated one from the Materials Project"}, "ground_state": {"method": "r²SCAN+U", "program": "dft", "energy_above_hull_meV_per_atom": 41}, "notes_on_the_results": {"notes": ["By their coarse meshes of k-points, the list's energies can be several meV off.", "Spins are parallel out to 3.27 Å, and opposed in all of the Fe10–Fe8 pairs at 3.53 Å and in all of the Fe2–Fe6 pairs at 3.55 Å.", "This is the lowest state found from 54 collinear starts. The list's distances and energies, per Fe, are from rougher runs with fewer k-points, on the structure relaxed from parallel spins. With the two compared states relaxed and with the full k-points, this state lies 58 meV per Fe below parallel spins. The list leaves out further states, from −48 up.", "The electrons with a U may settle in several states, and this is the lowest that a search found in this cell."]}}